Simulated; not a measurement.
{"step": "acac* → CH3C(O)CC(CH3)O* + H*", "abbreviations": {"acac": "acetylacetonate, C5H7O2"}, "face": "CsCl-type RuSi(110)", "about": "Part of a network of reactions for the thermal atomic layer deposition of RuSi on itself. The slab was cut from the crystal at rev-vdW-DF2's lattice (a = 2.931 Å), and is 6.3 Å thick, with its lowest 50% of atoms held and Ru and Si outermost. In rev-vdW-DF2 it had the lowest surface energy of 8 endings of 5 low-index faces that aren't polar, each in its smallest cell, at chemical potentials midway between those of the film's equilibria with its two neighbouring solids. In rev-vdW-DF2's tests of this slab with Cl, CO and an adatom, a finer k-mesh than the energies' moved an energy of adsorption by up to 0.03 eV (1.5%), a wider cell (where the site was the same) by 0.02 eV (1.1%), and more held layers by 0.04 eV (2.2%), where the percentages are of those energies' mean size. The film is taken to be this form of the crystal, though it may grow in another, or be amorphous.", "method": "Plane-wave PAW DFT in our DFT code. rev-vdW-DF2 made the structures and vibrations, from starts that learned potentials proposed, and r²SCAN+rVV10, optB88-vdW and RPBE are single points on those structures. optB88-vdW is close kin to rev-vdW-DF2, so their agreement shows little, and RPBE has no dispersion, so it binds large fragments too weakly. A star marks what is adsorbed. Each fragment is alone in its cell on a clean face, where a film that grows is crowded and rough. Energies are electronic, with no zero-point energy unless they say so. The slab is Ru32Si32, with its lowest 32 atoms held, in a cell of 0.97 nm² by 25 Å, with a dipole correction. Its k-mesh is 2×2 shifted for structures and 3×3 for energies, which are extrapolated from a Gaussian smearing of 0.2 eV. Each energy had a search for lower electronic states. rev-vdW-DF2's also tested for a magnet, and the other methods have spin only where it found one. Wavenumbers are with the slab held still, so by the reduced mass the stretch of a bond to one of its atoms is too low, by up to about half where that atom is much the lighter. Reactants and products are each at their lowest found, and apart, from runs that aren't among those timed here. Atoms count as bonded within 1.22 times the sum of their covalent radii plus 0.1 Å, and hollows of different stacking aren't told apart.", "search": "The learned potential PET-MAD began 18 scans and 40 guesses with the bonds half made, and refined the lowest, which it also tried at 24 other places. Another learned potential climbed from 32 copies of the lowest tops. DFT tried 4 of the lowest paths, and a lower one may exist. Moves between sites and conformers are taken to be faster than the step. One calculator jumped between all these structures, which is the likely cause of any warning on its trajectory's energy.", "known_errors": ["Against 15 barriers of small molecules on Ru, Rh, Ir and NiAl, derived from measurements (three are those of functionals that match molecular beams, one of them RPBE), the mean absolute error was 0.41 eV (46% of the mean size) in rev-vdW-DF2, 0.50 (55%) in r²SCAN+rVV10, 0.35 (39%) in optB88-vdW and 0.16 (18%) in RPBE. On average rev-vdW-DF2 put the 7 from the gas 0.56 eV (77%) too low, the 5 splittings on the surface 0.29 eV (31%) too low and the 3 recombinations 0.28 eV (22%) too high. In rev-vdW-DF2, 29 differences between them of over 0.2 eV (0.87 on average) were 58% off, and 86% had the right sign. So rev-vdW-DF2 missed our pass mark (0.2 eV and 25%, with differences under 50% off and 85% right in sign). RPBE met it. Trends between faces are barely tested. No measured case had a halogen, a precursor or a large ligand, or was on Mo or a silicide.", "A random 162 steps were searched again on PET-MAD alone, about three times as hard and from another seed. In rev-vdW-DF2 its top was over 0.1 eV lower (about 14% of a typical barrier) in 24, and that much higher in 11. Only 10 of the lower ones were converged saddles that lead to the products, and those were at most 0.5 eV lower.", "As a test of the program alone, VASP made r²SCAN+rVV10 single points on the same structures for 1099 steps of smaller fragments without spin. Its barriers differed from our DFT code's by a mean 0.004 eV (0.6% of their mean size), and by at most 0.03."], "outcome": "The top is a saddle that was converged on DFT's forces, with a negative curvature along its mode. DFT relaxations from its two sides gave the structures before and after it. Those could stop at 0.05 eV/Å, so either may be a shelf and no true minimum.", "top_above_the_reactants_eV": {"rev-vdW-DF2": 0.59, "r²SCAN+rVV10": 0.64, "optB88-vdW": 0.62, "RPBE": 0.44, "range": "0.20 eV, 35% of their mean size (0.05 eV without RPBE)"}, "reaction_energy_eV": {"rev-vdW-DF2": -0.08, "r²SCAN+rVV10": 0.0, "optB88-vdW": -0.17, "RPBE": -0.27, "range": "0.27 eV, 208% of their mean size (0.17 eV without RPBE)", "signs": "too near zero to tell"}, "rates": {"about": "By transition-state theory, at kT/h over the highest in free energy of the top and the two sides, with no tunnelling, diffusion or count of equivalent paths. Where two fragments meet, a constant is per site, and is to be multiplied by both coverages. The adsorbate's atoms vibrate harmonically on a rigid slab, with imaginary modes and those under 50 cm⁻¹ raised to that, which understates the entropy of what is loosely bound.", "°C": [200, 300, 400], "forward": {"rev-vdW-DF2_zero_point_change_to_the_top_eV": -0.14, "rev-vdW-DF2_prefactor_over_the_top_at_300_°C_per_s": "2.6e+13", "log10_rate_constant_per_s": {"rev-vdW-DF2": [8.5, 9.5, 10.1], "r²SCAN+rVV10": [8.0, 9.0, 9.7], "optB88-vdW": [8.2, 9.2, 9.9], "RPBE": [10.2, 10.8, 11.2], "range": [2.2, 1.8, 1.5], "range_without_RPBE": [0.5, 0.5, 0.4]}}, "backward": {"rev-vdW-DF2_zero_point_change_to_the_top_eV": -0.02, "rev-vdW-DF2_prefactor_over_the_top_at_300_°C_per_s": "1.2e+13", "log10_rate_constant_per_s": {"rev-vdW-DF2": [6.2, 7.4, 8.3], "r²SCAN+rVV10": [6.4, 7.6, 8.4], "optB88-vdW": [4.9, 6.4, 7.4], "RPBE": [5.7, 7.0, 8.0], "range": [1.5, 1.2, 1.0], "range_without_RPBE": [1.5, 1.2, 1.0]}}}, "in_rev-vdW-DF2": {"apart": {"acac*": "O to 1 Ru; C to 1 Ru (×2); O to 1 Si", "CH3C(O)CC(CH3)O*": "O to 1 Si (×2); C to 1 Ru", "H*": "H to 1 Ru"}, "along_the_path": {"before": {"eV_against_the_top_on_the_structures_mesh": -0.26, "parting_C7–H8_Å": 1.15, "bonded": "O to 1 Si; C to 1 Ru; H to 1 Ru; O to 1 Ru"}, "top": {"eV_against_the_top_on_the_structures_mesh": 0.0, "parting_C7–H8_Å": 1.61, "bonded": "O to 1 Si; C to 1 Ru; H to 1 Ru; O to 1 Ru"}, "after": {"eV_against_the_top_on_the_structures_mesh": -0.19, "parting_C7–H8_Å": 2.45, "bonded": "O to 1 Si; C to 1 Ru and 1 Si; H to 1 Ru and 1 Si; O to 1 Ru"}}, "at_the_top": {"bonds_to_the_slab_Å": {"O6–Si(s)": [1.77], "C7–Ru(s)": [2.19], "H8–Ru(s)": [1.65], "O14–Ru(s)": [2.13]}, "own_bonds_Å": {"C1–C5": 1.5, "C5–O6": 1.32, "C5–C7": 1.39, "C7–C9": 1.45, "C9–C10": 1.51, "C9–O14": 1.27}, "bader_charge_e": -0.99, "bader_charges_e": {"C1": 0.03, "C5": 0.62, "O6": -1.32, "C7": -0.21, "C9": 0.81, "C10": 0.01, "O14": -1.09}, "work_function_eV": {"clean": 5.14, "with_it": 3.95}, "d_band_centre_of_the_bonded_atoms_when_clean_eV": -1.33, "largest_move_of_a_slab_atom_Å": 0.46, "wavenumbers_cm-1": "736i 38 54 98 126 142 159 196 238 246 303 317 400 451 509 573 596 621 635 814 960 991 1002 1011 1018 1254 1265 1337 1352 1394 1412 1419 1443 1463 1475 1812 2944 2949 2998 3004 3067 3091", "structure_Å": "C1 0.00 0.00 4.15; H2 0.75 0.68 4.55; H3 -0.18 -0.81 4.87; H4 -0.95 0.54 4.03; C5 0.36 -0.57 2.81; O6 -0.69 -1.12 2.22; C7 1.57 -0.44 2.13; H8 2.08 -1.83 1.49; C9 2.70 0.23 2.73; C10 3.10 0.05 4.17; H11 3.07 1.01 4.70; H12 2.50 -0.69 4.70; H13 4.15 -0.28 4.17; O14 3.50 0.94 2.05; Si(s) -0.79 -1.21 0.46; Ru(s) 1.73 -1.11 0.05; Ru(s) 3.46 1.20 -0.06"}}, "run_times": ["a search for a fragment's poses with the learned potential PET-MAD (78 atoms): 541 s on 16 vCPUs (Intel Xeon).", "a search for a step's saddles with the learned potential PET-MAD (78 atoms): 1,022 s on 16 vCPUs (AMD EPYC).", "rev-vdW-DF2 search for a saddle and its ends in our DFT code, with the learned potential PET-MAD choosing the steps, 2 runs (78 atoms): 509 to 698 s each on 16 vCPUs (AMD EPYC, Intel Xeon).", "rev-vdW-DF2 relaxation of a slab in our DFT code (64 atoms): 22 s on 16 vCPUs (AMD EPYC).", "rev-vdW-DF2 single point on a slab in our DFT code, with a search for lower electronic states, 3 runs (64 to 78 atoms): 13 to 165 s each on 16 vCPUs (AMD EPYC).", "r²SCAN+rVV10 single point on a slab in our DFT code, with a search for lower electronic states, 2 runs (64 to 78 atoms): 79 to 151 s each on 16 vCPUs (AMD EPYC, Intel Xeon).", "optB88-vdW single point on a slab in our DFT code, with a search for lower electronic states, 2 runs (64 to 78 atoms): 22 to 153 s each on 16 vCPUs (AMD EPYC, Intel Xeon).", "RPBE single point on a slab in our DFT code, with a search for lower electronic states, 2 runs (64 to 78 atoms): 19 to 32 s each on 16 vCPUs (AMD EPYC).", "searches for saddles and their ends with a learned potential, and not DFT (78 atoms): 8 s on one shared H100.", "rev-vdW-DF2 force constants of an adsorbate by finite differences in our DFT code, 3 runs (78 atoms): 288 to 341 s each on 16 vCPUs (AMD EPYC)."]}